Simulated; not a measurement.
{"material": "amorphous Si₆₂Al₁₅B₁₄Ti₉ oxide", "family": "silicate glasses and oxynitrides", "design": {"base": "Si", "second": "Al", "second_percent": 15, "third": "B", "third_percent": 14, "fourth": "Ti", "fourth_percent": 9, "nitrogen": 0}, "nominal_atomic_percent": {"Al": 5.25, "B": 4.9, "O": 64.97, "Si": 21.72, "Ti": 3.15}, "method": "One cell of this glass, which learned potentials quenched from the melt and DFT then relaxed. One cell's values scatter about the glass's. Springs kept the hot anions from pairing. So fast a quench leaves more disorder than a real glass has, and the composition may really crystallise or unmix. VASP then calculated the cells in r²SCAN+rVV10 at one k-point, without spin. A cell counts as relaxed if no force is over 0.15 eV/Å. A learned potential proposes how the ions follow a strain or a field, and directions in which it slides are pinned. That can leave one cell's modulus a fifth too high. The moduli are Voigt's averages, an upper bound. Neighbours are counted within 1.32 times the cation's usual distance to its three nearest anions, and their means are over the cations. The mean bond length averages each kind of bond's median. The formation energy is from the elements' crystals and molecules, whose runs had their own cutoff and k-meshes, with no correction. The electrons' responses are plain r²SCAN's. The spectrum is of independent electrons on a finer mesh, with the empty bands raised by HSE06's shift. Tauc's line is fitted where α is 30,000 to 100,000 per cm, and no gap is given where it ends well below the cells' lowest transitions. The index is at 633 nm, from ε∞ in a finite field, with that spectrum's dispersion.", "check_against_measurements": {"summary": "Against measurements on dense films and bulk glasses of oxides and oxynitrides, this method's mean error, and its root-mean-square error in a change, were: density 1% low and 5% (45 cases); Young's modulus 18% low and 21% (29 cases); index 1% high and 3% (34 cases); dielectric constant κ 3% low and 37% (76 cases); Tauc gap 13% low and 23% (31 cases, and 1 with no value). Over amorphous materials of all sorts, they were 1% high and 2% for 50 bond lengths, and 1% high and 13% for 53 coordination numbers. No formation energy or thermal conductivity was compared.", "properties": {"density": {"bar": "met", "least_change_taken_as_resolved": "12%"}, "Young's modulus": {"bar": "missed, with an error in a change of 21% (23% among films), against a bar of 11% and 64% for predicting no change", "least_change_taken_as_resolved": "26%"}, "refractive index": {"bar": "missed, with an error in a change of 4.1% among films, against a bar of 3.5% and 19% for predicting no change", "least_change_taken_as_resolved": "7%"}, "dielectric constant κ": {"bar": "missed, with an error in a change of 37% (45% among films), against a bar of 15% and 90% for predicting no change", "least_change_taken_as_resolved": "57%"}, "Tauc gap": {"bar": "missed, with an error in a change of 23%, against a bar of 9% and 39% for predicting no change", "least_change_taken_as_resolved": "26%"}, "mean bond length": {"bar": "missed, with an error in a change of 2.7% among films, against a bar of 2% and 22% for predicting no change", "least_change_taken_as_resolved": "4%"}, "mean coordination number": {"bar": "missed, with an error in a change of 13% (15% among films), against a bar of 10% and 69% for predicting no change", "least_change_taken_as_resolved": "17%"}}}, "atoms_in_the_cell": {"Al": 5, "B": 5, "O": 65, "Si": 21, "Ti": 4}, "density_g_per_cm3": 2.366, "youngs_modulus_gpa": 60.29, "mean_coordination": 3.914, "mean_bond_length_angstrom": 1.641, "formation_energy_ev_per_atom": -2.97, "bulk_modulus_gpa": 38.387, "shear_modulus_gpa": 24.345, "failures": [], "structure_from_the_learned_potential": {"cubic_cell_side_angstrom": 11.231, "positions_angstrom": {"Al": [[8.966, 0.602, 9.168], [10.339, 9.328, 7.927], [10.415, 6.585, 9.544], [0.095, 10.663, 4.457], [9.991, 11.012, 2.238]], "B": [[0.683, 8.023, 4.275], [0.957, 0.078, 7.044], [3.715, 1.596, 2.399], [4.89, 5.491, 1.51], [6.098, 1.314, 1.448]], "O": [[1.884, 0.959, 7.55], [4.686, 5.486, 5.415], [1.605, 5.092, 1.821], [10.373, 7.399, 7.849], [7.945, 8.443, 4.587], [3.315, 8.986, 2.332], [6.972, 2.142, 0.816], [10.472, 3.112, 6.052], [9.085, 6.392, 5.761], [0.421, 2.792, 0.639], [6.012, 7.239, 10.358], [9.914, 5.089, 10.31], [9.597, 10.377, 4.003], [6.387, 2.768, 8.831], [7.637, 0.243, 8.139], [10.056, 1.668, 8.247], [9.35, 9.612, 6.533], [3.143, 7.767, 10.268], [6.334, 4.637, 7.124], [5.504, 4.955, 0.418], [4.85, 9.322, 8.591], [0.578, 10.218, 7.756], [8.706, 3.861, 7.906], [0.691, 3.726, 4.018], [9.538, 7.808, 10.421], [9.033, 3.704, 1.118], [10.366, 5.949, 1.589], [7.601, 9.615, 11.107], [0.497, 0.603, 10.18], [7.306, 10.846, 5.477], [0.277, 5.458, 6.18], [7.004, 5.967, 4.179], [5.033, 4.934, 2.762], [3.777, 2.698, 8.054], [4.92, 1.863, 1.844], [5.945, 8.68, 1.776], [4.85, 7.417, 3.767], [4.979, 10.085, 11.059], [2.78, 2.592, 2.335], [7.192, 5.114, 9.577], [4.506, 6.442, 7.937], [4.256, 6.696, 1.373], [5.671, 1.295, 6.758], [6.575, 7.122, 6.447], [1.272, 3.018, 9.047], [1.237, 7.54, 0.946], [1.836, 3.407, 6.448], [9.937, 9.878, 0.937], [6.423, 11.23, 1.657], [0.062, 7.945, 5.495], [7.907, 6.026, 0.652], [0.708, 6.966, 3.44], [9.154, 1.237, 2.002], [5.061, 0.723, 9.276], [0.476, 0.338, 5.803], [3.369, 0.411, 2.989], [0.875, 9.146, 10.207], [9.555, 10.134, 9.43], [1.151, 9.282, 3.977], [1.948, 10.742, 0.756], [0.892, 6.568, 9.728], [9.189, 1.684, 10.607], [0.411, 0.109, 2.85], [2.862, 10.722, 9.589], [8.231, 1.899, 6.239]], "Si": [[10.558, 6.74, 6.308], [0.656, 6.401, 1.916], [5.375, 5.904, 4.015], [7.671, 6.994, 5.243], [5.476, 5.939, 6.759], [9.389, 2.624, 7.093], [9.188, 9.294, 10.868], [8.591, 2.177, 0.854], [5.174, 1.897, 8.192], [1.563, 7.708, 10.59], [7.175, 4.086, 8.367], [7.193, 0.718, 6.667], [2.183, 2.524, 7.764], [8.524, 9.827, 5.182], [4.446, 10.531, 9.601], [9.318, 5.204, 0.586], [1.519, 10.61, 10.431], [6.278, 9.887, 0.766], [0.55, 3.934, 5.622], [6.645, 5.846, 10.891], [4.563, 8.006, 2.294]], "Ti": [[2.178, 10.393, 2.461], [1.208, 3.399, 2.261], [4.624, 7.66, 9.278], [0.02, 2.319, 10.18]]}}, "structure_relaxed_by_dft": {"cubic_cell_side_angstrom": 11.215, "positions_angstrom": {"Al": [[8.966, 0.592, 9.169], [10.328, 9.315, 7.928], [10.408, 6.572, 9.536], [0.094, 10.657, 4.448], [9.961, 10.992, 2.245]], "B": [[0.695, 8.012, 4.27], [0.96, 0.093, 7.043], [3.673, 1.568, 2.368], [4.889, 5.463, 1.498], [6.05, 1.306, 1.399]], "O": [[1.887, 0.977, 7.55], [4.672, 5.46, 5.42], [1.678, 5.1, 1.801], [10.379, 7.396, 7.852], [7.942, 8.417, 4.579], [3.303, 8.949, 2.317], [6.944, 2.137, 0.794], [10.47, 3.106, 6.044], [9.064, 6.381, 5.786], [0.388, 2.842, 0.628], [6.024, 7.258, 10.353], [9.916, 5.071, 10.297], [9.573, 10.37, 4.013], [6.375, 2.794, 8.864], [7.62, 0.252, 8.157], [10.056, 1.643, 8.232], [9.336, 9.594, 6.538], [3.15, 7.795, 10.252], [6.347, 4.628, 7.116], [5.541, 4.949, 0.411], [4.848, 9.325, 8.54], [0.575, 10.215, 7.755], [8.71, 3.83, 7.909], [0.671, 3.769, 3.994], [9.531, 7.787, 10.417], [9.003, 3.698, 1.121], [10.4, 5.901, 1.594], [7.587, 9.604, 11.079], [0.491, 0.63, 10.163], [7.268, 10.804, 5.499], [0.278, 5.452, 6.186], [6.993, 5.934, 4.182], [5.015, 4.902, 2.754], [3.769, 2.721, 8.073], [4.847, 1.841, 1.751], [5.936, 8.647, 1.764], [4.847, 7.38, 3.755], [4.957, 10.026, 11.015], [2.716, 2.551, 2.332], [7.224, 5.149, 9.556], [4.508, 6.413, 7.959], [4.241, 6.665, 1.356], [5.666, 1.32, 6.779], [6.553, 7.112, 6.441], [1.24, 3.046, 9.015], [1.239, 7.555, 0.95], [1.849, 3.407, 6.415], [9.916, 9.851, 0.951], [6.378, 11.208, 1.621], [0.052, 7.933, 5.481], [7.926, 6.039, 0.664], [0.741, 6.95, 3.44], [9.121, 1.228, 2.0], [5.054, 0.737, 9.29], [0.484, 0.347, 5.792], [3.349, 0.392, 2.998], [0.865, 9.145, 10.191], [9.552, 10.116, 9.429], [1.156, 9.275, 3.973], [1.961, 10.737, 0.744], [0.899, 6.555, 9.735], [9.169, 1.685, 10.59], [0.4, 0.102, 2.836], [2.849, 10.717, 9.55], [8.236, 1.866, 6.225]], "Si": [[10.544, 6.736, 6.312], [0.7, 6.39, 1.917], [5.362, 5.863, 4.012], [7.656, 6.972, 5.24], [5.465, 5.92, 6.763], [9.389, 2.601, 7.08], [9.174, 9.275, 10.859], [8.563, 2.172, 0.851], [5.168, 1.92, 8.215], [1.571, 7.713, 10.578], [7.184, 4.092, 8.371], [7.176, 0.71, 6.676], [2.181, 2.544, 7.752], [8.504, 9.806, 5.188], [4.433, 10.519, 9.569], [9.322, 5.19, 0.592], [1.512, 10.614, 10.406], [6.253, 9.853, 0.748], [0.552, 3.939, 5.606], [6.666, 5.864, 10.877], [4.553, 7.971, 2.282]], "Ti": [[2.173, 10.359, 2.45], [1.197, 3.427, 2.242], [4.636, 7.673, 9.261], [0.004, 2.346, 10.155]]}}, "run_times": ["melt and quench on the learned potential PET-MAD-S 1.6 (with VASP's single points, to correct its pressure), 6 runs (97 to 100 atoms): 4,270 to 17,459 s each on 4 vCPUs (AMD EPYC, Intel Xeon).", "r²SCAN+rVV10 relaxation in VASP, 6 runs (97 to 100 atoms): 218 to 526 s each on 16 vCPUs (AMD EPYC, Intel Xeon).", "r²SCAN response to a field in VASP, 4 runs (97 to 100 atoms): 1,482 to 2,168 s each on 16 vCPUs (AMD EPYC).", "r²SCAN response to a field in VASP (again, by damped steps, as the Born charges had missed their sum rule), 4 runs (97 to 100 atoms): 910 to 2,961 s each on 16 vCPUs (AMD EPYC, Intel Xeon).", "r²SCAN+rVV10 force constants in VASP, 4 runs (97 to 100 atoms): 415 to 891 s each on 16 vCPUs (AMD EPYC, Intel Xeon).", "r²SCAN+rVV10 elastic constants in VASP, 6 runs (97 to 100 atoms): 910 to 1,411 s each on 16 vCPUs (AMD EPYC).", "HSE06 levels in VASP, 4 runs (97 to 100 atoms): 163 to 306 s each on 16 vCPUs (AMD EPYC).", "r²SCAN optical spectrum in VASP, 4 runs (97 to 100 atoms): 631 to 953 s each on 16 vCPUs (AMD EPYC)."]}